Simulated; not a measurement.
{"formula": "DyPSe3S", "space_group": "P-1", "property": "point defect", "of": {"defect": "S on Se's site", "site": ["Se", "2i", 0.1222, 0.5321, 0.7683]}, "method": {"name": "r²SCAN+rVV10 supercell at one k-point, searched from several starting structures in PBEsol, corrected for its size, and set against HSE06's band edges", "program": "VASP 6.6.1, with our DFT code for the band edges and the permittivity, and pydefect 0.10.1 for the correction"}, "notes": ["Charges from +2 to −2 were calculated, in a supercell of 48 atoms whose images lie 11.0 Å apart. There, at one mean-value k-point, away from Γ, VASP relaxed 17 defect structures with PBEsol, and then, with r²SCAN+rVV10, the best at each charge that the defect held. A relaxation stops, often at its first step in the second functional, once it is predicted to gain under 4 meV more in the first or 8 meV in the second, and that gain is counted. One that runs out of steps may have up to 50 meV left. The size correction (after Kumagai and Oba) uses a static permittivity of 5.5 to 10.9 by axis. Of three sites it is on the one that is lowest at a charge of 0, by 0.00 and 0.04 eV in PBEsol. Its other charges were started only there, and on another site its levels may differ.", "An electron that might trap itself beside it wasn't sought. Only the nearest neighbours are listed, so longer bonds may be left out.", "The remaining notes are on the crystal's structure and ground state.", "Dy is calculated as trivalent, with its 4f electrons held in the core, so their moment and levels are left out. Its PAW file is pslibrary's, regenerated with an added f projector that was set by agreement with VASP.", "The gap in r²SCAN+rVV10 is typically 20 to 30% too narrow, by our tests."], "caution": "Some of these results are doubtful; see the notes after them.", "structure": {"cell": {"a": 6.641, "b": 6.8, "c": 7.163, "alpha": 84.93, "beta": 88.43, "gamma": 80.18}, "sites": [["Dy", "2i", 0.2116, 0.1968, 0.0656], ["P", "2i", 0.3076, 0.7705, 0.7989], ["Se", "2i", 0.0737, 0.0423, 0.7344], ["Se", "2i", 0.1222, 0.5321, 0.7683], ["Se", "2i", 0.4267, 0.2612, 0.3841], ["S", "2i", 0.3951, 0.7777, 0.073]], "relaxed_in": "r²SCAN+rVV10", "starting_structure": "a calculated one from the Open Quantum Materials Database"}, "values": {"stable_charges": null, "transition_levels": null, "formation_energy_with_fermi_level_at_valence_band_top_eV": null, "formation_energy_with_fermi_level_in_mid_gap_eV": null}, "ground_state": {"method": "r²SCAN+rVV10", "program": "our DFT code", "energy_above_hull_meV_per_atom": 12, "magnetic_order_without_4f_moments": "none"}, "notes_on_the_results": {"notes": ["The band edges are HSE06's, by our DFT code, 2.1 eV apart. Aligned by the mean electrostatic potential, HSE06's valence-band top lies 0.29 eV below r²SCAN+rVV10's, and its conduction-band bottom 0.27 eV above r²SCAN+rVV10's, whose gap is 1.57 eV with the supercell's settings. The 4f electrons of Dy are held in the core, so any band edge, level or trapping that they would bring is left out. Unless it is said below, a deep level stays put while those edges move, so its depth changes by that edge's shift.", "The defect's levels aren't settled, since at a charge of +2 the whole cell rearranged. Started from the same rearrangement, the perfect supercell gains nothing that matters in PBEsol, so the rearrangement is the defect's own, and reaches too far for this cell.", "The study goes on without counting those runs of the defect, so none of the numbers below is settled. That leaves no calculated state at a charge of +2, though one there may be stable. It may lie far lower, so any formation energy below may be far too high, and any charge beyond those that were calculated is a guess. As the Fermi level rises through the gap, the defect's charge goes from +1 to 0. (+1/0) lies 0.23 eV above the valence-band top and 1.89 eV below the conduction-band bottom: its hole traps itself on a pair of Se that were 3.82 Å apart. That comes from the closed shell's own orbital, counted from the band edge, which avoids the self-interaction that spreads such a carrier. This level moves with that edge, so HSE06's shift is no part of its depth. This study doesn't try the perfect crystal, which may trap a hole as deeply by itself.", "At a charge of 0, it has 1 P at 2.05 Å and 2 Dy at 2.81 to 2.85 Å, where Se had 1 P at 2.23 Å and 2 Dy at 2.93 to 2.97 Å. At a charge of +1 the defect has the trapped hole. It is shared by two Se, which close from 3.82 to 3.19 Å and hold 37% and 35% of its orbital.", "Formation energy, not settled: 0.03 eV with the Fermi level in mid-gap (−0.20 eV at the valence-band top and 0.03 eV at the conduction-band bottom), under the conditions of growth that favour the defect most, with chemical potentials, counted from the elements at 0 K, of −0.37 eV for S and 0.00 eV for Se, in equilibrium with solid DyPS₄ from the Materials Project and solid DyPSe₄ from OQMD. Where the energy is below zero, the defect would form until it had moved the Fermi level. These energies put the crystal 12 meV per atom above its competing phases of other formulas, which is within the functional's error, so it is taken as level with them, which narrows the chemical potentials' range or fixes them.", "At a charge of +1 the defect can capture an electron from the conduction-band bottom, which frees 1.89 eV. Its luminescence isn't settled, since its levels aren't, so these numbers are only for information. The atoms then move, by 5.1 amu^½ Å in mass-weighted distance, and give 0.54 eV to phonons, so the emission peaks at 1.35 eV. Of that relaxation, 0.09 eV is the correction for the cell's size, mostly for the ions' polarisation beyond it. The motion and its forces are only those within the cell. By the forces that set off that motion, the phonons' mean energy is 33 meV, and so the Huang–Rhys factor is 17. That makes the band 0.31 eV wide at half its height in the cold, and 0.42 eV at 300 K. The two states' parabolas cross 0.85 eV up, which is the classical barrier to capture without light. Any error in HSE06's gap passes into these energies.", "At a charge of +2 at least one starting structure didn't settle, or rearranged the whole cell, and is left out.", "These further numbers aren't settled. A state at a charge of +2 isn't counted, since the whole cell rearranged. If it is counted, then by r²SCAN+rVV10's own states, at +2, 0 and −2, without the trapped one, the uncounted state at a charge of +2 misses being stable by 0.78 eV."], "on_the_method": {"known_error": "This sort of defect wasn't checked systematically, but donors' levels deeper than 0.1 eV were 0.4 eV from measured ones on average, and anion vacancies' 0.6 eV; formation energies were 0.5 eV off for Schottky and Frenkel pairs, nearly all in halides, and a like calculation of neutral oxygen vacancies was 0.8 eV off."}}, "run_times": {"this_property": ["Our DFT code, r²SCAN single point (12 atoms, 36 k-points): 14 s on 4 vCPUs (Intel Xeon).", "Our DFT code, r²SCAN single point (12 atoms, 140 k-points): 19 s on 16 vCPUs (Intel Xeon).", "Our DFT code, r²SCAN single point with band energies, 2 runs (12 atoms, 36 k-points): 10 s (bands at 66 k-points) and 12 s (bands at 126 k-points) on 16 vCPUs (AMD EPYC).", "Our DFT code, r²SCAN single point with band energies, 2 runs (12 atoms): 24 s (36 k-points, bands at 15 k-points) and 33 s (60 k-points, bands at 4 k-points) on 4 vCPUs (Intel Xeon).", "Our DFT code, HSE06 single point with band energies (12 atoms, 36 k-points, bands at 5 k-points): 3.9 min on 16 vCPUs (AMD EPYC).", "Our DFT code, r²SCAN DFPT Γ-point phonons, permittivity and Born charges with their ground state (12 atoms, 48 k-points, 576-point k-mesh for the field's response in a reduced basis): 11 min on 16 vCPUs (AMD EPYC).", "pydefect, finite-size charge corrections, 20 runs: 2 to 6 s each on 4 vCPUs (AMD EPYC), summing to 80 s.", "Its runs, timed or not, include those on the perfect crystal, and any on an element, but not those behind its hull of competing phases."]}}